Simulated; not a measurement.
{"formula": "Cs2PoI6", "space_group": "Fm-3m", "property": "surface energy and band edges", "of": {"face": "(3 3 1)", "termination": "2 I (out of CsI3), with CsI (out of CsI3) at 1.38 Å and Po at 2.06 Å beneath it as cut"}, "method": {"name": "r²SCAN+rVV10 on a slab", "program": "dft"}, "notes": ["The cut isn't flat, but goes round some atoms.", "The cut breaks 11.9 Cs–I (4.17 Å) bonds per nm², for the two new faces together.", "The values leave out spin–orbit coupling.", "The remaining notes are on the crystal's structure and ground state.", "Nearly all the compounds of Po from which the hull is built are copies of like elements' compounds, so a missing competing phase is likelier than usual.", "Without spin–orbit coupling, the gap in r²SCAN+rVV10 of a compound of Pb, Bi or Po can be far wider than the real one, as it is in PbTe and Bi₂Te₃.", "With spin–orbit coupling a gap in r²SCAN+rVV10 is usually too narrow, so it needn't be nearer the real one than the gap without."], "caution": "Some of these results are doubtful; see the notes after them.", "structure": {"cell": {"a": 11.786}, "sites": [["Cs", "8c", 0.25, 0.25, 0.25], ["Po", "4a", 0, 0, 0], ["I", "24e", 0.2542, 0, 0]], "relaxed_in": "r²SCAN+rVV10", "starting_structure": "a calculated one from the Materials Cloud three-dimensional crystals database, as copied in the data set Massive Atomic Diversity", "slab": {"atoms": 36, "thickness_A": 10.8, "surface_cell": {"a": 8.33, "b": 18.64, "gamma": 77.1}}}, "values": {"surface_energy_J_per_m2": null, "ionisation_energy_eV": null, "electron_affinity_eV": null}, "ground_state": {"method": "r²SCAN+rVV10", "program": "dft", "energy_above_hull_meV_per_atom": 0, "magnetic_order": "none"}, "notes_on_the_results": {"notes": ["More than 3.5 Å below the face, neighbouring atoms move 0.5 Å against each other as the slab relaxes, so it may no longer be a piece of this crystal. So its figures are unreliable, and none is given as a value.", "The slab is bare and stoichiometric. A learned potential (PET-MAD) chose its cut and starting positions, from which r²SCAN+rVV10 relaxed it."], "on_the_method": {"known_error": "None applies, since it gives no value."}}, "run_times": {"this_property": ["The learned potential PET-MAD, first guess at the structure, which DFT may not use (9 atoms): 16 s on 4 vCPUs (AMD EPYC).", "The learned potential PET-MAD, screening and relaxations of candidate slabs, 3 runs (at most 128 atoms): from 38 s (1 face) to 1.8 min (7 faces) on 16 vCPUs, summing to 3.3 min.", "r²SCAN+rVV10 relaxation in a fixed cell, 5 runs (cell with vacuum): from 57 s (27 atoms, 4 k-points, 2 steps) to 6.2 min (45 atoms, 4 k-points, 3 steps) on 16 vCPUs, summing to 16 min.", "r²SCAN+rVV10 single point, 6 runs: from 22 s (9 atoms, 36 k-points) to 3.4 min (27 atoms, 9 k-points, cell with vacuum) on 4 vCPUs, summing to 8.2 min.", "r²SCAN+rVV10 single point, 4 runs (cell with vacuum): from 50 s (27 atoms, 4 k-points) to 3.5 min (36 atoms, 6 k-points) on 16 vCPUs (AMD EPYC), summing to 7.2 min.", "r²SCAN+rVV10 single point with band energies, 2 runs (cell with vacuum): 52 s (27 atoms, 9 k-points, bands at 7 k-points) and 4.7 min (45 atoms, 6 k-points, bands at 14 k-points) on 16 vCPUs (AMD EPYC).", "r²SCAN+rVV10 single point with band energies, 2 runs (9 atoms, bands at 1 k-point): 18 s (16 k-points) and 22 s (3×3×3 k-mesh) on 4 vCPUs.", "HSE06 single point with band energies (9 atoms, 3×3×3 k-mesh, bands at 1 k-point): 18 s on 16 vCPUs (AMD EPYC).", "HSE06 single point, 2 runs (4 k-points, cell with vacuum): 4.6 min (18 atoms) and 38 min (27 atoms) on 16 vCPUs (AMD EPYC).", "Together these used 21 vCPU-hours.", "These runs were for 3 cuts of its faces together."]}}